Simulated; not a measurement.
{"property": "core-level binding energies and their shifts (XPS)", "surface": "bare Si(111), with adatoms and rest atoms (2×2)", "species": "H2S (hydrogen sulfide), after a reaction on the surface. It is split into SH (bonded to the surface's Si) and H (bonded to the surface's Si). Within the adsorbate 1 S–H bond opened.", "structure_from": "r²SCAN+rVV10 in our DFT code relaxed it, after a search with a learned potential. That search was for the whole adsorbate and met this product on the way, so other products may lie lower, and the barrier to it wasn't calculated. In that functional it lies at -2.32 eV from the clean slab and the free adsorbate.", "series": ["Core levels of the products of the adsorption of the hydrides of Si, P, S and Cl on bare Si(111), with adatoms and rest atoms (2×2), changing the element", "Core levels of the products of the adsorption of H2S on Si(111), changing how the surface is ended"], "slab": "The slab was cut from the bulk crystal, with 3 bilayers, adatoms on T4 sites and an H-capped back. The lowest bilayer and its H are held. Here its cell has 75 Si, 14 H and S in all, on 1.54 nm², which makes 0.65 of the added species per nm². The (2×2) pattern is a model of the real face's larger 7×7 reconstruction.", "definition": "A binding energy is the energy that takes one electron out of that atom's core shell, with the other electrons relaxed and the nuclei held, as in the main line of an X-ray photoelectron spectrum (XPS). It counts from the clean face's vacuum level, with the substrate's own lines held where they are on the clean face, as spectra are aligned in practice. A measured spectrum counts from the sample's Fermi level, and so lies several eV lower, so it's the distances between the lines here, the substrate's included, that compare with one. A shift is this line less the other, so that a positive one is a higher binding energy. Its initial-state part is the change in the depth of the shell's Kohn–Sham level without a hole, and its final-state part is the rest, which is negative where the hole is better screened. Satellites, multiplets and vibrations are left out.", "method": "Plane-wave PAW DFT in VASP 6.6.1, in r²SCAN, HSE06 and PBEsol, all on that one structure, with a cutoff of 450 eV, real-space projectors, Gaussian smearing of 0.05 eV, a shifted 2×2 mesh, and the Coulomb kernel cut off across the vacuum. The PAW files are Si_GW, H and S_GW. Each energy is the difference of two self-consistent total energies, with and without the hole (ΔSCF). The hole is spherical and has no spin, and the rest of the core is frozen. The runs have no spin. The electron leaves the slab. Our own classical correction turns the thin slab, with a hole in every cell, into a thick solid with one hole. It treats the hole as a charge in a layered dielectric (after Komsa and Pasquarello, Phys. Rev. Lett. 110, 095505, 2013), whose permittivity is the slab's own answer to a field in r²SCAN. With a hole the bands' fillings are held, with few or no empty bands, so VASP's warnings of too few bands and of their order are expected. The energy is minimised until a step gains under 3 meV, or for at most 16 steps (twice, if those still gain over 30), in PBEsol from the ground state's orbitals, and then in each other functional from the last one's. That aims at the state which grows out of the ground state, though where the hole pulls an empty level down, electrons can drift into it. HSE06 took one point of that mesh, plus r²SCAN's change from there to the whole mesh. Charges are Bader's, from critic2, and count the hole's own. They're only a rough guide to a shift, since a hole makes its atom's basin swell, and the border between two atoms of one element moves easily. So a species' gain of Bader electrons overstates what the hole draws from the slab, most of all where its atom is bonded to the surface. A bond here is a distance within about 0.4 Å of the sum of two covalent radii.", "scale": "The calculation gives only differences, so each functional is made to match one measured line of each element, which no shift depends on: S 2p3/2 at 170.2 eV in H2S gas (as given by Jolly, 1980); Si 2p3/2 at 107.1 eV in SiH4 gas (our estimate from the 107.3 eV that Ozaki et al., 2016 give for Si 2p, which we take for the doublet's centre).", "known_errors": "Our lab check was on bare and ended faces of Si, Ge, diamond and SiC, small organic molecules on Si and Ge, and bare III–V faces. r²SCAN missed 31 measured shifts between two lines of one element in one sample by 0.12 eV on average, or 25% of their mean size (HSE06 by 0.12 eV and PBEsol by 0.14 eV), and by 0.6 at most, and had the right sign in 24 of the 25 of 0.2 eV or more. It missed 6 distances between lines of unlike elements by 0.17 eV on average, or 0.06% (HSE06 by 0.16 eV and PBEsol by 0.24 eV), and by 0.3 at most. In a change of those from one species or surface to another it missed by 0.23 eV, or 25% of the changes' mean size. That met our own marks. It had no case like this one, with such a species on this sort of substrate, so these values' errors may be larger. On the molecules by which we chose the PAW files, r²SCAN's shifts differed on average from those of all-electron PySCF, whose whole core relaxes, by 0.29 eV for S (6%; 6 molecules; 0.05 eV in the final-state part alone) and 0.18 eV for Si (7%; 6 molecules; 0.11 eV in the final-state part alone). In tests on a few insulators and semiconductors, a line moved by 0.03 eV on average and 0.16 at most with the holes twice as far apart, at the same coverage (21 holes, in PBEsol); by 0.03 eV on average and 0.10 at most with a thicker slab (9 holes, in PBEsol); by 0.01 eV on average and 0.08 at most with a finer k-mesh (15 holes, in PBEsol); by 0.03 eV on average and 0.13 at most with a cutoff of 600 eV and exact projectors (9 holes, in r²SCAN). No shift of a surface species from a free molecule was checked against measurements, and such a one also has the error of the face's vacuum level. The lines are for this coverage, and include the field of the species in the other cells. In three PBEsol tests outside metals, a quarter of the coverage moved a line by 0.14 to 0.37 eV, or 14 to 27% of the species' change to the vacuum level. A line also depends on its structure: bonds 0.02 Å shorter moved one molecule's Hf 4f by 0.22 eV.", "substrate": {"about": "Its own lines are of a hole on one atom near the clean slab's middle, which is only 4 Å under its outermost atoms, moved by their initial-state shifts to the mean of that element's atoms there.", "binding_energy_eV": {"Si 2p3/2": {"r²SCAN": 104.08, "HSE06": 104.1, "PBEsol": 104.23}}, "electronic_permittivity_in_the_slab's_middle_in_r²SCAN": 14.0, "change_of_the_vacuum_level_from_the_clean_face's_in_r²SCAN_eV": -0.04}, "lines": [{"line": "S 2p3/2", "atom": "S1", "which_is": "S in SH, bonded to H, and to Si of the surface", "atoms_like_it_with_itself": 1, "bond_lengths_ang": {"H": [1.35], "surface Si": [2.15]}, "height_over_the_clean_face's_outermost_heavy_atom_ang": 2.4, "binding_energy_eV": {"r²SCAN": 167.23, "HSE06": 167.18, "PBEsol": 167.22}, "shifts": [{"from": "free H2S's S bonded to 2 H", "eV": {"r²SCAN": -2.97, "HSE06": -3.02, "PBEsol": -2.98}, "initial-state_part_in_r²SCAN_eV": 0.05, "final-state_part_in_r²SCAN_eV": -3.02}], "in_r²SCAN": {"bader_charge_without_and_with_the_hole_e": [-0.64, -0.38], "species'_gain_of_bader_electrons_with_the_hole": 0.33, "correction_for_the_hole's_images_already_included_eV": 2.17}}, {"line": "Si 2p3/2", "atom": "Si2", "which_is": "surface Si bonded to 3 Si, and to S of the species", "atoms_like_it_with_itself": 1, "bond_lengths_ang": {"Si": [2.45, 2.47, 2.47], "species S": [2.15]}, "height_over_the_clean_face's_outermost_heavy_atom_ang": 0.2, "binding_energy_eV": {"r²SCAN": 104.86, "HSE06": 104.9, "PBEsol": 104.92}, "shifts": [{"from": "the substrate's own line", "eV": {"r²SCAN": 0.78, "HSE06": 0.8, "PBEsol": 0.69}, "initial-state_part_in_r²SCAN_eV": 0.8, "final-state_part_in_r²SCAN_eV": -0.02}], "in_r²SCAN": {"bader_charge_without_and_with_the_hole_e": [0.7, -0.4], "correction_for_the_hole's_images_already_included_eV": 1.86}}, {"line": "Si 2p3/2", "atom": "Si3", "which_is": "surface Si bonded to H and 3 Si", "atoms_like_it_with_itself": 1, "bond_lengths_ang": {"H": [1.49], "Si": [2.34, 2.34, 2.34]}, "height_over_the_clean_face's_outermost_heavy_atom_ang": -1.1, "binding_energy_eV": {"r²SCAN": 104.29, "HSE06": 104.32, "PBEsol": 104.37}, "shifts": [{"from": "the substrate's own line", "eV": {"r²SCAN": 0.21, "HSE06": 0.22, "PBEsol": 0.15}, "initial-state_part_in_r²SCAN_eV": -0.1, "final-state_part_in_r²SCAN_eV": 0.31}], "in_r²SCAN": {"bader_charge_without_and_with_the_hole_e": [0.76, -0.8], "correction_for_the_hole's_images_already_included_eV": 1.79}}], "agreement_of_the_functionals": {"shifts_whose_sign_they_agree_on": 3, "shifts_whose_sign_they_disagree_on": 0, "their_mean_span": "0.08 eV, or 6% of the shifts' mean size"}, "clean_face's_top_atoms'_binding_energies_in_r²SCAN_eV": ["Si bonded to 4 Si, 0.0 Å deep: 104.58", "Si bonded to 3 Si, 0.7 Å deep: 103.16", "Si bonded to 4 Si, 1.3 Å deep: 104.15", "Si bonded to 4 Si, 1.8 Å deep: 104.14"], "structure": {"about": "In Å, with z along the outward normal. The atoms with lines are numbered, and the rest of the species and the slab's nearest atoms follow.", "cell_ang": [[13.315, 0.0, 0.0], [-6.657, 11.531, 0.0], [0.0, 0.0, 23.0]], "atoms": ["S1 0.00 0.00 0.00", "Si2 -0.11 -0.14 -2.14", "Si3 4.33 -0.16 -3.48", "H -0.62 -1.18 0.20", "H 4.34 -0.16 -1.98", "Si 6.54 -0.15 -4.23", "Si 3.19 1.75 -4.20", "Si 3.19 -2.06 -4.21", "Si 0.87 1.60 -3.56", "Si -2.13 -0.15 -3.57", "Si 0.87 -1.91 -3.57", "Si -0.11 -0.15 -4.79"]}, "run_times": ["the ground state of a slab in VASP, in PBEsol and then r²SCAN, with its answer to a field (90 atoms): 639 s on 16 vCPUs (Intel Xeon).", "the ground state of a slab in VASP, in PBEsol and then r²SCAN and then HSE06 (90 atoms): 807 s on 16 vCPUs (Intel Xeon).", "a core hole of a slab in VASP, in PBEsol and then r²SCAN, 3 runs (90 atoms): 285 to 409 s each on 16 vCPUs (AMD EPYC, Intel Xeon).", "a core hole of a slab in VASP, in PBEsol and then r²SCAN and then HSE06, 3 runs (90 atoms): 467 to 683 s each on 16 vCPUs (AMD EPYC, Intel Xeon)."]}